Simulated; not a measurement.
{"formula": "AgAu5Zn6", "space_group": "Cmmm", "property": "Mössbauer parameters", "of": {"nucleus": "197Au"}, "method": {"name": "r²SCAN", "program": "dft", "known_error": "Those of linear gold(I) were 11 to 38% too small, and those of square-planar gold(III) up to 1.9 mm/s off, most of all where the measured one is near zero."}, "notes": ["Spin–orbit coupling is left out, which can move the gradients at and beside Au. In our tests it moved some heavy elements' by next to nothing, and Bi's in Bi₂Se₃ by over half.", "Where the asymmetry is near 1, the signs and Vzz's axis say little."], "caution": "Some of these results are doubtful; see the notes after them.", "structure": {"cell": {"a": 4.412, "b": 13.269, "c": 6.399}, "sites": [["Ag", "2a", 0, 0, 0], ["Au", "2d", 0, 0, 0.5], ["Au", "4i", 0, 0.3415, 0], ["Au", "4j", 0, 0.3312, 0.5], ["Zn", "4l", 0, 0.5, 0.26], ["Zn", "8n", 0, 0.1691, 0.246]], "relaxed_in": "r²SCAN", "starting_structure": "a calculated one from the Alexandria database"}, "values": {"sites": {"Au1": {"isomer_shift_mm_per_s": null, "quadrupole_splitting_mm_per_s": 0.27, "Vzz_1e21_V_per_m2": 2.29, "asymmetry": 0.89, "Vzz_axis": "along b"}, "Au2": {"isomer_shift_mm_per_s": null, "quadrupole_splitting_mm_per_s": -0.2, "Vzz_1e21_V_per_m2": -1.91, "asymmetry": 0.22, "Vzz_axis": "along a"}, "Au3": {"isomer_shift_mm_per_s": null, "quadrupole_splitting_mm_per_s": 0.26}}}, "ground_state": {"method": "r²SCAN", "program": "dft", "energy_above_hull_meV_per_atom": 8, "magnetic_order": "none"}, "notes_on_the_results": {"notes": ["The parameters are for atoms at rest. Velocities are for the γ ray of 77.3 keV. The splitting has the sign of eQVzz, for the ground level's tabulated quadrupole moment Q of +547 mb (Stone, IAEA, INDC(NDS)-0833, 2021). A site's number counts its element's sites in the structure's order.", "At Au1 the isomer shift comes out as +2.39 mm/s.", "At Au1, a coarser mesh of k-points changes the quadrupole splitting by 0.06 mm/s.", "At Au2 the isomer shift comes out as +2.42 mm/s.", "At Au2, a coarser mesh of k-points changes the quadrupole splitting by 0.05 mm/s.", "At Au3 the isomer shift comes out as +1.79 mm/s.", "At Au3, a coarser mesh of k-points changes the quadrupole splitting by 0.08 mm/s.", "So its gradient, in 10²¹ V/m², isn't given as a value: Vzz = +2.29 along c and η = 0.74.", "By Löwdin's projections in the DFT code, Au1's d orbitals hold 9.79 electrons, and dxy + dx²−y² − (dxz + dyz)/2 − dz² is −0.01, with z along the axis of Vzz; Au2's d orbitals hold 9.78 electrons, and dxy + dx²−y² − (dxz + dyz)/2 − dz² is 0.00, with z along the axis of Vzz; Au3's d orbitals hold 9.79 electrons, and dxy + dx²−y² − (dxz + dyz)/2 − dz² is 0.00, with z along the axis of Vzz. These counts move charge from anions to cations, so they compare only between sites with like neighbours, and to about 0.03 electron. A positive imbalance makes Vzz more positive, but uneven p orbitals, which aren't counted, often outweigh it.", "The isomer shift is against a source in Pt, from the density at the nucleus by a straight line that is fitted to the measured shifts of 12 sites. It misses those by nearly a fifth of their range, so the shift isn't given as a value.", "The remaining notes are on the crystal's structure and ground state.", "The crystal's relaxation began in space group C2/m with 12 atoms in the primitive cell, and ended within 0.03 Å of the higher symmetry of space group Cmmm."]}, "run_times": {"this_property": ["r²SCAN single point with electric field gradients (12 atoms, 1,050 k-points): 1.7 min on 4 vCPUs (Intel Xeon).", "r²SCAN single point with electric field gradients on a coarser k-mesh as a check (12 atoms, 480 k-points): 65 s on 4 vCPUs (Intel Xeon).", "r²SCAN single point (12 atoms, 480 k-points): 56 s on 4 vCPUs (AMD EPYC).", "Together these used 15 vCPU-minutes."]}}